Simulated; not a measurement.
{"formula": "Hf3Mn", "space_group": "Immm", "property": "relaxed structure and formation energy", "method": {"name": "r²SCAN", "program": "dft", "known_error": "On alloys and other crystals with few anions or none in our tests, it missed measured formation enthalpies by 0.05 eV per atom and volumes by 1.5% on average. Its competing phases and elements may have used any of our builds. Put on one zero, their energies agreed within 0.13 meV per atom in nine of ten, but about one magnetic run in fifty ended in another state."}, "notes": ["A learned potential took the relaxation's first steps, and DFT finished it. No distortion of lower symmetry was looked for, except any that an order of spins or orbitals brings, so the crystal may be unstable against one.", "The values with spin–orbit coupling rest on a further run, with no atom moved. All the others leave it out.", "The hull is built from a list of measured and predicted phases of these elements, in the same method. Most of those were relaxed by a learned potential and then loosely by DFT, which in a few left the potential's cell as it was.", "In our tests the cohesive energies of 22 transition metals missed by 0.4 eV per atom on average, and a compound carries its elements' errors in proportion.", "The states at the Fermi level are averaged over about 0.1 eV.", "A label such as Hf1 counts that element's sites, in the structure's order.", "The formation energy is relative to hcp Hf and antiferromagnetic δ-Mn (lower in r²SCAN than its usual form).", "Our list of phases has no other structure of this formula, so none was compared."], "structure": {"cell": {"a": 3.262, "b": 4.794, "c": 9.713}, "sites": [["Hf", "2a", 0, 0, 0], ["Hf", "4j", 0.5, 0, 0.292], ["Mn", "2c", 0.5, 0.5, 0]], "relaxed_in": "r²SCAN", "before_relaxation": {"source": "a guess, made by putting other elements into a known structure and scaling its cell", "space_group": "Immm", "cell": {"a": 3.271, "b": 4.752, "c": 9.676}, "sites": [["Hf", "2a", 0, 0, 0], ["Hf", "4j", 0.5, 0, 0.2837], ["Mn", "2c", 0.5, 0.5, 0]]}}, "values": {"formation_energy_eV_per_atom": 0.024, "energy_above_hull_meV_per_atom": 96, "cohesive_energy_eV_per_atom": 5.56, "band_gap_eV": 0.0, "states_at_fermi_level_per_eV_per_atom": 0.48, "unenhanced_sommerfeld_coefficient_mJ_per_K2_per_mol_of_atoms": 1.14, "density_g_per_cm3": 12.91, "volume_Å3_per_atom": 18.99, "magnetic_order": "none", "formation_energy_with_spin_orbit_eV_per_atom": 0.017, "band_gap_with_spin_orbit_eV": 0.0, "states_at_fermi_level_with_spin_orbit_per_eV_per_atom": 0.49, "dimensions_of_bonding": 3, "is_polar": false, "nearest_neighbours_Å": {"Hf–Mn": 2.6}, "neighbours": {"Hf1": "4 Mn at 2.90 Å and 10 Hf (4 at 3.13, 2 at 3.26 and 4 at 3.27 Å)", "Hf2": "2 Mn at 2.60 Å (78° apart) and 10 Hf at 3.01 to 3.27 Å", "Mn": "8 Hf (4 at 2.60 and 4 at 2.90 Å)"}, "shortest_distances_of_other_pairs_Å": {"Mn–Mn": 3.26}, "lowest_mixture_of_other_formulas": [{"formula": "Hf", "share_of_atoms": 0.625}, {"formula": "HfMn2", "space_group": "P6_3/mmc", "share_of_atoms": 0.375, "formation_energy_eV_per_atom": -0.192, "structure_is_from": "the Materials Project"}], "energy_above_that_mixture_meV_per_atom": 96}, "notes_on_the_results": {"notes": ["No lower state came from starting with parallel or opposed spins."]}, "run_times": {"relaxation_and_ground_state": ["The learned potential PET-OMat, first guess at the structure, which DFT may not use (4 atoms): 9 s on 4 vCPUs (AMD EPYC).", "r²SCAN single point, 6 runs: from 9 s (4 atoms, 576 k-points, light settings) to 43 s (8 atoms, 288 k-points, spin-polarised, light settings) on 4 vCPUs (AMD EPYC), summing to 1.8 min.", "r²SCAN single point, 9 runs (spin-polarised, light settings): from 9 s (8 atoms, 288 k-points) to 55 s (16 atoms, 144 k-points) on 16 vCPUs (AMD EPYC), summing to 3.8 min.", "r²SCAN relaxation (4 atoms, 480 k-points, 6 steps): 16 s on 4 vCPUs (AMD EPYC).", "r²SCAN relaxation, 5 runs: from 13 s (4 atoms, 432 k-points, spin-polarised, 6 steps) to 42 s (8 atoms, 288 k-points, spin-polarised, 7 steps) on 16 vCPUs (AMD EPYC), summing to 2.2 min.", "r²SCAN single point, 3 runs (4 atoms, spin-polarised, light settings): from 42 s (480 k-points) to 50 s (512 k-points) on 4 vCPUs (AMD EPYC), summing to 2.3 min.", "r²SCAN single point with band energies (4 atoms, 576 k-points, bands at 438 k-points): 20 s on 4 vCPUs (AMD EPYC).", "r²SCAN single point with density of states (4 atoms, 2,000 k-points): 24 s on 4 vCPUs (AMD EPYC).", "r²SCAN+SOC single point with density of states (4 atoms, 2,000 k-points): 28 s on 16 vCPUs (AMD EPYC).", "Together these used 2.1 vCPU-hours."]}}